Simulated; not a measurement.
{"formula": "C14H14Cl2CoN4", "space_group": "P2_1", "property": "magnetic ground state among collinear orders", "method": {"name": "r²SCAN+rVV10", "program": "dft", "known_error": "On insulators without a U in our tests, it told rightly whether a magnet has a net moment or is an antiferromagnet in 124 of 135, missed measured ordered moments by 0.4 μB on average, and gave an order to 9 of 22 that really have none. Its competing phases and elements may have used one too. Put on one zero, their energies agreed within 0.13 meV per atom in nine of ten, but about one magnetic run in fifty ended in another state."}, "notes": ["The moments are spins alone, and a site's is that within a sphere whose radius is about 0.4 of its atom's shortest bond.", "A label such as Cl1 counts that element's sites, in the structure's order.", "Without a U, the gap in r²SCAN+rVV10 of a compound with moments on an open d shell can be several times too narrow."], "caution": "Some of these results are doubtful; see the notes after them.", "structure": {"cell": {"a": 7.492, "b": 10.869, "c": 8.911, "beta": 96.43}, "sites": [["Co", "2a", 0.1891, -0.001, 0.2993], ["C", "2a", 0.0558, 0.281, 0.7535], ["C", "2a", 0.1438, 0.4798, 0.231], ["C", "2a", 0.1454, 0.5552, 0.964], ["C", "2a", 0.1958, 0.4912, 0.3849], ["C", "2a", 0.1999, 0.2376, 0.8518], ["C", "2a", 0.2094, 0.5614, 0.1297], ["C", "2a", 0.2484, 0.3352, 0.9471], ["C", "2a", 0.2566, 0.9608, 0.6284], ["C", "2a", 0.3112, 0.5847, 0.4392], ["C", "2a", 0.3265, 0.6548, 0.1847], ["C", "2a", 0.3559, 0.8958, 0.7439], ["C", "2a", 0.3764, 0.6676, 0.3392], ["C", "2a", 0.4626, 0.8172, 0.6705], ["C", "2a", 0.4983, 0.7708, 0.3997], ["N", "2a", 0.0172, 0.3974, 0.7875], ["N", "2a", 0.1368, 0.4293, 0.9069], ["N", "2a", 0.2975, 0.924, 0.493], ["N", "2a", 0.4253, 0.8364, 0.5213], ["H", "2a", 0.0223, 0.7353, 0.3394], ["H", "2a", 0.0093, 0.5928, 0.9423], ["H", "2a", 0.053, 0.4063, 0.1907], ["H", "2a", 0.145, 0.4264, 0.4624], ["H", "2a", 0.1584, 0.0326, 0.6335], ["H", "2a", 0.2319, 0.6093, 0.8981], ["H", "2a", 0.2613, 0.1479, 0.8562], ["H", "2a", 0.3489, 0.5937, 0.5599], ["H", "2a", 0.3522, 0.9069, 0.8638], ["H", "2a", 0.3526, 0.3447, 0.0397], ["H", "2a", 0.3764, 0.7199, 0.1067], ["H", "2a", 0.3706, 0.2359, 0.5523], ["H", "2a", 0.4373, 0.2501, 0.2882], ["H", "2a", 0.4809, 0.3371, 0.6885], ["Cl", "2a", 0.0796, 0.1785, 0.3686], ["Cl", "2a", 0.3936, 0.024, 0.137]], "relaxed_in": "r²SCAN+rVV10", "starting_structure": "a measured one from the Crystallography Open Database"}, "values": {"magnetic_order": "ferromagnetic", "kind_of_order_is_decided_in_this_method": false, "net_moment_μB_per_formula_unit": 3.0, "magnetisation_T": 0.097, "site_moments_μB": {"Co": 2.39, "Cl1": 0.08, "Cl2": 0.07}, "list_of_orders": [{"order": "spins opposed in all of the Co–Co pairs at 7.26 Å, all at 7.49 Å and all at 7.91 Å", "energy_meV_per_magnetic_atom": -0.1}, {"order": "spins opposed in all of the Co–Co pairs at 7.26 Å, all at 7.49 Å and none at 7.91 Å", "energy_meV_per_magnetic_atom": -0.1}, {"order": "spins opposed in half of the Co–Co pairs at 7.26 Å, all at 7.49 Å and half at 7.91 Å", "energy_meV_per_magnetic_atom": -0.1}, {"order": "spins opposed in none of the Co–Co pairs at 7.26 Å, all at 7.49 Å and all at 7.91 Å", "energy_meV_per_magnetic_atom": -0.1}, {"order": "parallel spins", "energy_meV_per_magnetic_atom": 0}]}, "ground_state": {"method": "r²SCAN+rVV10", "program": "dft", "energy_above_hull_meV_per_atom": 234}, "notes_on_the_results": {"notes": ["By their coarse meshes of k-points, the list's energies can be several meV off.", "The magnetic order is undecided, since the lowest states are too close to rank with confidence. One of them has opposed spins and no net moment, and the values are for another. The spins lie 7.3 Å or more apart and hardly couple, so they would be paramagnetic at all but the lowest temperatures.", "No state is clearly lower than this one, of those found from 11 collinear starts. The list's distances and energies, per Co, are from rougher runs with fewer k-points, on the structure relaxed from parallel spins. With the two compared states relaxed and with the full k-points, the lowest of them lies 0.1 meV per Co below this state, which is too little to count. The list leaves out further states, from −0.1 up."]}}